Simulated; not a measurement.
{"formula": "Li8CeSe6", "space_group": "R-3", "property": "spin–orbit splittings at the band edges", "method": {"name": "r²SCAN with spin–orbit coupling", "program": "dft", "known_error": "In our tests on 11 semiconductors with no atom heavier than tellurium, r²SCAN's split-off energies were typically 5% under the measured ones (in Carrier and Wei, arXiv:cond-mat/0403409), while its gaps are usually too narrow, and its spin splittings have had only one test against measurement (Sakano et al., arXiv:1205.3005)."}, "notes": ["The bands, and so the gap, were made self-consistent with spin–orbit coupling, with no atom moved.", "The crystal has an inversion, which with time reversal keeps every level twofold, so no band's spins are split.", "Coordinates of k are in the reciprocal axes of the conventional cell.", "The remaining notes are on the crystal's structure and ground state.", "r²SCAN leaves the 4f electron of trivalent Ce at the Fermi level, which can make an insulator a metal. A partly filled 4f shell has several states in r²SCAN, and a calculation can end in one that is up to 0.1 eV per atom above the lowest.", "The gap in r²SCAN is typically 20 to 30% too narrow, by our tests."], "caution": "Some of these results are doubtful; see the notes after them.", "values": {"r²SCAN_gap_without_the_coupling_eV": 1.17, "r²SCAN_gap_with_the_coupling_eV": 1.04, "valence_top_at": "Γ", "conduction_bottom_at": "zone-boundary point k = (0, 0, 1.5)", "valence_spin_splitting_meV": 0, "valence_spin_splitting_coefficient_α_eV_Å": 0, "conduction_spin_splitting_meV": 0, "conduction_spin_splitting_coefficient_α_eV_Å": 0}, "structure": {"cell": {"a": 7.187, "c": 20.203}, "sites": [["Li", "6c", 0, 0, 0.3364], ["Li", "18f", 0.0067, 0.3477, 0.8769], ["Ce", "3a", 0, 0, 0], ["Se", "18f", 0.0045, 0.3277, 0.081]], "relaxed_in": "r²SCAN", "starting_structure": "a calculated one, made by putting other elements into a structure from the Materials Project or the Crystallography Open Database and relaxing it with the learned potential PET-OMat"}, "ground_state": {"method": "r²SCAN", "program": "dft", "energy_above_hull_meV_per_atom": 20, "magnetic_order": "none"}, "notes_on_the_results": {"notes": ["Without the coupling, the valence edge at Γ has three levels within 37 meV. With it, the second pair of levels there lies 24 meV lower than the first, and the third 268 meV lower. The closest fit to one threefold level has a split-off energy of 255 meV. That doesn't count as a value, since without the coupling another level lies only 230 meV beyond them, and may be among those pairs.", "Without the coupling, the conduction edge isn't a threefold level that lies clear of the other bands, so it gets no split-off energy.", "The remaining notes are on the crystal's structure and ground state.", "Its Ce comes out tetravalent, with no moment, which is doubtful in a compound without N, O, F or Cl: in our tests Ce was trivalent in all 30 such compounds that had a gap and a measured structure, though most of their formulas ask for that. So the real crystal, if it exists, may have moments on Ce, and then a narrower gap or none, whatever the method's usual error."]}, "run_times": {"this_property": ["r²SCAN+SOC single point with band energies (15 atoms, 50 k-points, with a search for the band edges over many further k-points): 13 s on 16 vCPUs (Intel Xeon)."]}}